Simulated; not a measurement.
{"formula": "MgZn2F6", "space_group": "P4_2/mnm", "property": "phonon spectrum", "method": {"name": "harmonic phonons by finite displacements in r²SCAN", "program": "The DFT code for the forces and phonopy 4.13 for the interpolation, with our own scripts for the force constants and sums", "known_error": "In our tests of r²SCAN on insulators without moments, the highest optical frequency at Γ, without any longitudinal shift, was typically 1.3% from the measured one (91 crystals) and the entropy at 298 K 1.2% (62), with nine in ten within about 6 and 4%, but one soft polar mode was 30% too low."}, "notes": ["The force constants are from frozen waves at 8 distinct wavevectors, on a superlattice that is at least 13 Å across.", "The LO–TO splitting is from Born charges and ε∞ found by perturbation theory with r²SCAN.", "The optical frequencies at Γ are without the shift of the longitudinal modes.", "The sums over the modes are given whether or not the crystal survives to each temperature, and leave out anharmonicity and thermal expansion.", "An instability between the calculated wavevectors could be missed, as could a weak one to a uniform strain.", "The Debye temperature is that of a Debye spectrum with the same mean frequency, and can lie far from the usual one, which rests on the sound waves.", "The dispersion's lines are in the reciprocal axes of the conventional cell, and run from Γ up to the wave that doubles the primitive cell. A point with * is interpolated, which is least sure for the lowest branches, and can make a real mode imaginary. At ζ = 0 the longitudinal modes have their shift for that direction.", "The remaining notes are on the crystal's structure and ground state.", "The gap of a halide in r²SCAN is typically 25 to 35% too narrow, by our tests."], "structure": {"cell": {"a": 4.677, "c": 9.3}, "sites": [["Mg", "2a", 0, 0, 0], ["Zn", "4e", 0, 0, 0.3336], ["F", "4f", 0.2996, 0.2996, 0], ["F", "8j", 0.3046, 0.3046, 0.3365]], "relaxed_in": "r²SCAN", "starting_structure": "a calculated one from the Alexandria database"}, "values": {"has_imaginary_modes": false, "highest_frequency_cm-1": 554, "optical_frequencies_at_gamma_cm-1": [67, 94, 94, 117, 117, 135, 136, 146, 164, 164, 171, 171, 190, 190, 200, 204, 204, 225, 234, 237, 258, 263, 263, 267, 279, 279, 282, 312, 312, 330, 330, 335, 335, 354, 360, 377, 377, 377, 377, 386, 387, 409, 421, 421, 428, 428, 462, 484, 502, 521, 538], "highest_longitudinal_frequency_at_gamma_cm-1": 554, "frequencies_at_zone_boundary_cm-1": {"Z": [55, 55, 56, 56, 92, 92, 117, 117, 127, 127, 170, 170, 179, 179, 186, 186, 187, 187, 190, 190, 191, 191, 258, 258, 277, 277, 291, 291, 295, 295, 302, 302, 312, 312, 350, 350, 375, 375, 376, 376, 377, 377, 383, 383, 421, 421, 428, 428, 468, 468, 513, 513, 543, 543], "M": [77, 77, 83, 83, 105, 105, 114, 114, 144, 144, 156, 156, 168, 168, 170, 170, 180, 180, 191, 191, 217, 217, 230, 230, 267, 267, 267, 267, 313, 313, 325, 325, 332, 332, 345, 345, 347, 347, 353, 353, 375, 375, 408, 408, 428, 428, 432, 432, 473, 473, 493, 493, 504, 504], "A": [78, 78, 86, 86, 99, 99, 146, 146, 160, 160, 161, 161, 168, 168, 171, 171, 172, 172, 180, 180, 194, 194, 202, 202, 284, 284, 300, 300, 301, 301, 321, 321, 325, 325, 334, 334, 348, 348, 364, 364, 380, 380, 409, 409, 428, 428, 428, 428, 473, 473, 493, 493, 505, 505], "X": [98, 98, 116, 116, 117, 117, 133, 133, 143, 143, 144, 144, 166, 166, 171, 171, 182, 182, 206, 206, 218, 218, 241, 241, 254, 254, 260, 260, 274, 274, 308, 308, 317, 317, 325, 325, 337, 337, 360, 360, 379, 379, 401, 401, 433, 433, 470, 470, 481, 481, 484, 484, 544, 544], "R": [110, 110, 112, 112, 121, 121, 127, 127, 142, 142, 155, 155, 171, 171, 178, 178, 180, 180, 190, 190, 217, 217, 240, 240, 241, 241, 272, 272, 279, 279, 300, 300, 309, 309, 330, 330, 335, 335, 367, 367, 388, 388, 406, 406, 425, 425, 455, 455, 478, 478, 501, 501, 540, 540]}, "dispersion_cm-1": {"(ζ, 0, 0)": {"ζ = 0": [0, 0, 0, 67, 94, 94, 117, 117, 135, 136, 146, 164, 164, 171, 178, 190, 200, 204, 204, 225, 234, 237, 241, 258, 263, 263, 267, 279, 281, 282, 312, 317, 330, 330, 335, 338, 354, 360, 377, 377, 377, 377, 386, 387, 409, 421, 423, 428, 462, 484, 502, 521, 538, 554], "ζ = 1/4*": [54, 76, 91, 95, 101, 106, 111, 128, 129, 138, 146, 156, 168, 172, 174, 183, 195, 196, 197, 217, 223, 231, 245, 250, 257, 258, 268, 269, 281, 291, 308, 315, 320, 321, 325, 331, 335, 342, 361, 364, 375, 382, 384, 417, 422, 431, 442, 449, 464, 487, 497, 515, 530, 552], "ζ = 1/2": [98, 98, 116, 116, 117, 117, 133, 133, 143, 143, 144, 144, 166, 166, 171, 171, 182, 182, 206, 206, 218, 218, 241, 241, 254, 254, 260, 260, 274, 274, 308, 308, 317, 317, 325, 325, 337, 337, 360, 360, 379, 379, 401, 401, 433, 433, 470, 470, 481, 481, 484, 484, 544, 544]}, "(ζ, ζ, 0)": {"ζ = 0": [0, 0, 0, 67, 94, 94, 117, 117, 135, 136, 146, 164, 164, 171, 178, 190, 200, 204, 204, 225, 234, 237, 241, 258, 263, 263, 267, 279, 281, 282, 312, 317, 330, 330, 335, 338, 354, 360, 377, 377, 377, 377, 386, 387, 409, 421, 423, 428, 462, 484, 502, 521, 538, 554], "ζ = 1/4": [50, 73, 87, 110, 113, 117, 123, 128, 144, 144, 145, 145, 167, 171, 172, 185, 186, 187, 194, 205, 210, 228, 237, 247, 250, 257, 258, 265, 291, 297, 302, 315, 323, 327, 333, 339, 342, 348, 357, 372, 374, 376, 398, 412, 426, 428, 434, 461, 468, 476, 492, 514, 515, 541], "ζ = 1/2": [77, 77, 83, 83, 105, 105, 114, 114, 144, 144, 156, 156, 168, 168, 170, 170, 180, 180, 191, 191, 217, 217, 230, 230, 267, 267, 267, 267, 313, 313, 325, 325, 332, 332, 345, 345, 347, 347, 353, 353, 375, 375, 408, 408, 428, 428, 432, 432, 473, 473, 493, 493, 504, 504]}, "(0, 0, ζ)": {"ζ = 0": [0, 0, 0, 67, 94, 94, 117, 117, 135, 136, 146, 164, 164, 171, 171, 190, 190, 200, 204, 204, 225, 234, 237, 258, 263, 263, 267, 279, 279, 312, 312, 315, 330, 330, 335, 335, 360, 377, 377, 377, 377, 379, 386, 387, 421, 421, 428, 428, 462, 484, 496, 521, 538, 547], "ζ = 1/4*": [28, 28, 60, 74, 80, 80, 115, 124, 124, 146, 166, 167, 167, 173, 173, 177, 189, 189, 199, 199, 211, 218, 247, 265, 269, 269, 278, 282, 282, 309, 309, 314, 316, 316, 345, 345, 365, 375, 377, 377, 377, 381, 382, 388, 421, 421, 428, 428, 463, 477, 504, 519, 539, 546], "ζ = 1/2": [55, 55, 56, 56, 92, 92, 117, 117, 127, 127, 170, 170, 179, 179, 186, 186, 187, 187, 190, 190, 191, 191, 258, 258, 277, 277, 291, 291, 295, 295, 302, 302, 312, 312, 350, 350, 375, 375, 376, 376, 377, 377, 383, 383, 421, 421, 428, 428, 468, 468, 513, 513, 543, 543]}}, "density_of_states": {"bin_width_cm-1": 40, "percent_of_modes": [0, 2, 9, 10, 14, 8, 8, 10, 11, 7, 8, 5, 6, 3]}, "mean_frequency_cm-1": 279, "mean_frequency_by_element_cm-1": {"Mg": 344, "Zn": 191, "F": 298}, "debye_temperature_of_the_mean_frequency_K": 536, "widest_gap_cm-1": 0, "zero_point_energy_meV_per_atom": 51.9, "vibrational_free_energy_meV_per_atom": {"50 K": 52, "100 K": 50, "200 K": 39, "298 K": 20, "600 K": -78, "1000 K": -266}, "vibrational_entropy_J_per_K_mol_atoms": {"50 K": 1.2, "100 K": 5.4, "200 K": 15.0, "298 K": 22.8, "600 K": 38.7, "1000 K": 51.1}, "isochoric_heat_capacity_J_per_K_mol_atoms": {"50 K": 3.2, "100 K": 9.6, "200 K": 17.7, "298 K": 21.1, "600 K": 23.9, "1000 K": 24.5}, "isochoric_specific_heat_at_298_K_J_per_g_K": 0.705, "mean_on_site_force_constant_N_per_m": {"Mg": 190, "Zn": 179, "F": 117}, "rms_displacement_along_one_axis_at_298_K_Å": {"Mg": 0.082, "Zn": 0.083, "F": 0.101}, "rms_displacement_along_one_axis_at_0_K_Å": {"Mg": 0.05, "Zn": 0.042, "F": 0.062}, "rms_displacement_by_axis_at_298_K_Å": {"Mg": {"c": 0.075, "perpendicular to c": 0.085}, "Zn": {"c": 0.074, "perpendicular to c": 0.087}, "F": {"c": 0.089, "perpendicular to c": 0.107}}}, "ground_state": {"method": "r²SCAN", "program": "dft", "energy_above_hull_meV_per_atom": 2, "magnetic_order": "none"}, "notes_on_the_results": {"notes": ["The zone's boundary is listed only where a wave doubles the cell. The softest mode there has 56% of its kinetic energy on Zn and 36% on F, and moves the atoms mostly perpendicular to c. Zn moves furthest.", "The spectrum has no gap wider than 6 cm⁻¹."]}, "run_times": {"this_property": ["r²SCAN single point, 11 runs (18 atoms, 64 k-points): 13 to 22 s each on 4 vCPUs (AMD EPYC), summing to 3.4 min.", "r²SCAN single point, 49 runs: from 8 s (36 atoms, 32 k-points) to 31 s (72 atoms, 16 k-points) on 16 vCPUs (AMD EPYC), summing to 13 min.", "r²SCAN DFPT permittivity and Born charges with their ground state (18 atoms, 75 k-points, further k-points of its own for the field's response): 9 s on 16 vCPUs (AMD EPYC).", "phonopy, phonon spectrum and thermal properties from given force constants (18 atoms): 3 s on 4 vCPUs (AMD EPYC).", "phonopy, phonon density of states from given force constants (18 atoms): 2 s on 4 vCPUs (AMD EPYC).", "phonopy, phonon dispersion from given force constants (18 atoms): 2 s on 4 vCPUs (AMD EPYC).", "Together these used 3.9 vCPU-hours."]}}